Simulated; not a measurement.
{"subject": "Diffusion of one B adatom on bare TiC(100)", "series": ["Adatoms on bare TiC(100), in which the adatom changes", "B adatoms on bare faces of compounds and semiconductors, in which the substrate changes"], "substrate": "The cell has Ti₃₆C₃₆ and one adatom, in 9.17 × 9.17 Å at 90°, and is 22.0 Å high. The slab was cut from the bulk crystal, with 4 atomic layers. The lowest 2 are held at the bulk's places. Its lattice constants are r²SCAN+rVV10's. The clean slab was relaxed in each semilocal method, also from one random shake, which found nothing lower by over 0.02 eV.", "method": {"r²SCAN+rVV10": "Plane-wave PAW in the DFT code, with a cutoff of 450 eV (the middle of a smooth one), 4 × 4 k-points shifted off Γ, Gaussian smearing of 0.15 eV extrapolated to zero, and a dipole correction. Spin is collinear, with a free moment. Each site and saddle is converged to 0.03 eV/Å on DFT's own forces, and each saddle's DFT curvature along its path is negative or nearly zero, unless a doubt says otherwise. Forces had an SCF tolerance of 1e-6 eV an atom, which is looser than the default. Each energy had the default, and the program's search for lower electronic states.", "rev-vdW-DF2": "Converged in the same way in the same cell, with a cutoff of 420 eV. Its points began at r²SCAN+rVV10's, and it had no search of its own for other sites or paths.", "RPBE": "Converged in the same way in the same cell, with a cutoff of 420 eV. Its points began at r²SCAN+rVV10's, and it had no search of its own for other sites or paths.", "search": "The learned potential PET-MAD-S v1.6.0, corrected to this case's 19 r²SCAN+rVV10 points, proposed the structures. From 6 unlike places it found 2 sites and traced 3 paths between sites. Exchange with the surface's atoms isn't covered. Every energy here is DFT's, but which sites a saddle joins, and the stability of each point in other directions, rest on that corrected potential.", "left_out": "The energies have no zero-point or thermal part, and no spin–orbit coupling. The cell is neutral, and the surface has no defects but those named."}, "known_errors": ["Against 87 measured barriers on flat faces, mostly of metals, r²SCAN+rVV10's median error is 26% (0.08 eV), more often too high than too low, which misses our mark of 20%. Between cases that share an adatom or a substrate and differ by over 0.1 eV, it has the right order in 169 of 186 pairs, with a mean error of 47% of the mean difference. The measurements have errors too, and those of different laboratories sometimes differ severalfold. Only 9 of them aren't on metals (Ge(001), Si(001), TiO2(110), graphene), and there the median error is 31% (0.09 eV), or 26% in PBEsol.", "Against 26 measured adsorption energies of metal atoms, nearly all on metals, r²SCAN+rVV10's median error is 26% (0.53 eV; always guessing the measured median gives 15%), and it binds too strongly in 21. That misses our mark of 10%.", "A harder search from other starts, begun on another potential, was made for 19 random cases of this sort (4 slower ones, on the less symmetric faces above all, had not ended, and may do worse). It changed 1 of 18 barriers by over 0.03 eV (+0.12 eV), and 3 more had a value in only one of the searches. Rearranged structures are only met by chance, and it met one over 0.1 eV below the usual search's lowest in 4 of those cases. In one its lowest site was 0.1 eV (3%) lower.", "Thicker or wider slabs of this sort weren't tried with an adatom."], "meanings": "An adsorption energy is from the clean slab and the free atom, and is negative where the atom binds. A barrier for hopping is the highest saddle on the lowest route that was found from the adatom's lowest site to a copy of it, less that site's energy. A structure counts as rearranged, and not as a site, if an atom of the slab has left its place, or if the adatom lies over 2 Å below where it would touch the slab from above (by covalent radii).", "energies_eV": {"barrier for hopping, in the easiest direction": {"r²SCAN+rVV10": 1.471, "rev-vdW-DF2": 1.432, "RPBE": 1.496}, "adsorption energy": {"r²SCAN+rVV10": -5.592, "rev-vdW-DF2": -5.491, "RPBE": -5.155}}, "agreement_between_methods": ["The barrier for hopping spans 0.064 eV among these 3 methods, or 4% of their mean size.", "The adsorption energy spans 0.437 eV among these 3 methods, or 8% of their mean size.", "They agree on the sign of each energy that more than one of them gives."], "rates_per_second": {"about": "At 25, 100, 250 and 400 °C, for crossing one copy of that saddle from the site that its barrier counts from, by transition-state theory with no tunnelling or recrossing. Every method takes r²SCAN+rVV10's prefactors, which treat the adatom alone, on a held slab, as a quantum harmonic oscillator. The prefactors haven't been checked against measurements, and an error of 0.1 eV in a barrier changes a rate 49-fold at 25 °C and 5.6-fold at 400 °C.", "hopping, in the easiest direction": {"prefactor": "1.3e14, 9.2e13, 6.8e13, 5.9e13 (from vibrations of 19.0, 22.8 and 29.7 THz at the site, and 11.1 and 24.3 THz across the saddle)", "r²SCAN+rVV10": "1.8e-11, 1.3e-6, 4.6e-1, 5.7e2", "rev-vdW-DF2": "8.0e-11, 4.2e-6, 1.1e0, 1.1e3", "RPBE": "6.6e-12, 5.8e-7, 2.6e-1, 3.7e2", "fastest_over_slowest": "12, 7.3, 4.1, 3"}}, "routes_in_r²SCAN+rVV10": {"barrier for hopping, in the easiest direction": "Routes of this height span the whole plane. On the corrected potential one of them has 3 moves, of 1.3, 0.7 and 1.3 Å, and advances by (0.0, -3.0) Å."}, "sites_and_saddles_in_r²SCAN+rVV10": {"lowest site": {"nearest_neighbours_A": "2 C at 1.48, 2 Ti at 2.08", "height_over_the_clean_slab's_outermost_atom_A": 0.94, "most_displaced_atom_of_the_slab": "C, by 0.42 Å", "adatom's_Bader_charge_e": 1.35, "adatom's_Hirshfeld_moment_muB": 0.0, "change_in_the_work_function_eV": -0.11, "atoms_around_the_adatom_A": "B 0.00 0.00 0.00; C 1.38 0.00 -0.54; C -1.38 0.00 -0.54; Ti 0.00 -1.78 -1.09; Ti 0.00 1.78 -1.09; C 0.00 1.52 -3.13; C 0.00 -1.52 -3.12; Ti -1.51 0.00 -3.17; Ti 1.51 0.00 -3.17; C 1.54 -3.09 -0.96; C 1.54 3.09 -0.96; C -1.54 3.09 -0.96; Ti -3.07 1.56 -1.00; C -1.54 -3.09 -0.96; Ti 3.07 1.56 -1.00; Ti -3.07 -1.56 -1.00; Ti 3.07 -1.56 -1.00"}, "saddle of the hop": {"energy_over_the_lowest_site_eV": 1.471, "nearest_neighbours_A": "1 C at 1.45, 2 Ti at 2.24", "height_over_the_clean_slab's_outermost_atom_A": 1.25, "most_displaced_atom_of_the_slab": "C, by 0.16 Å", "adatom's_Bader_charge_e": 0.67, "adatom's_Hirshfeld_moment_muB": 0.61, "cell's_moment_muB": 1.12, "change_in_the_work_function_eV": 0.1, "adatom's_rough_share_of_the_motion_along_the_path": 0.69, "atoms_around_the_adatom_A": "B 0.00 0.00 0.00; C -0.97 0.00 -1.08; Ti 0.61 1.66 -1.37; Ti 0.61 -1.66 -1.37; C 2.06 0.00 -1.12; Ti -2.52 1.56 -1.33; Ti -2.52 -1.57 -1.33; C -0.96 3.08 -1.27; C -0.96 -3.09 -1.27; Ti -0.96 0.00 -3.45; C 0.56 1.52 -3.43; C 0.56 -1.53 -3.43; C 2.10 3.08 -1.26; C 2.10 -3.08 -1.26; Ti 2.08 0.00 -3.46; Ti 3.62 1.53 -1.33; Ti 3.62 -1.53 -1.33"}, "other site 1": {"energy_over_the_lowest_site_eV": 0.959, "nearest_neighbours_A": "1 C at 1.42, 1 Ti at 2.24", "height_over_the_clean_slab's_outermost_atom_A": 1.3, "most_displaced_atom_of_the_slab": "Ti, by 0.14 Å", "adatom's_Bader_charge_e": 0.62, "adatom's_Hirshfeld_moment_muB": 0.0, "change_in_the_work_function_eV": 0.41, "atoms_around_the_adatom_A": "B 0.00 0.00 0.00; C 0.39 -0.39 -1.30; Ti -1.28 1.28 -1.32; Ti -1.25 -1.88 -1.38; Ti 1.88 1.25 -1.38; Ti 1.90 -1.89 -1.41; C -2.77 -0.32 -1.32; C 0.32 2.78 -1.32; Ti 0.32 -0.32 -3.51; C 0.32 -3.39 -1.31; C 3.39 -0.32 -1.31; C -1.20 1.20 -3.46; C -2.75 2.75 -1.28; C -1.20 -1.84 -3.46; C 1.85 1.20 -3.46"}}, "clean_surface": {"work_function_eV": {"r²SCAN+rVV10": 4.51, "rev-vdW-DF2": 4.66, "RPBE": 4.27}, "top_layer's_d_band_centre_from_the_Fermi_level_eV": {"r²SCAN+rVV10": {"Ti": 1.91}}}, "free_atom": {"moment_muB": {"r²SCAN+rVV10": 1.0, "rev-vdW-DF2": 1.0, "RPBE": 1.0}}, "run_times": ["r²SCAN+rVV10 relaxation of a clean slab (72 atoms): 227 s on 16 vCPUs (AMD EPYC).", "search for sites and paths on the learned potential PET-MAD-S v1.6.0 (73 atoms): 97 s on 8 vCPUs (AMD EPYC).", "r²SCAN+rVV10 single points that steer the search in the DFT code, 2 runs (73 atoms): 9 to 17 s each on one H100.", "search for sites and paths on the learned potential PET-MAD-S v1.6.0, corrected to the DFT points so far, 4 runs (73 atoms): 123 to 253 s each on 8 vCPUs (AMD EPYC, Intel Xeon).", "r²SCAN+rVV10 points that settle a minimum, and its search for lower states, in the DFT code, 2 runs (73 atoms): 43 to 44 s each on one H100.", "r²SCAN+rVV10 points that settle a saddle, and its search for lower states, in the DFT code (73 atoms): 111 s on one H100.", "r²SCAN+rVV10 single point of a clean slab, with the search for lower states, in the DFT code (72 atoms): 916 s on 16 vCPUs (Intel Xeon).", "r²SCAN+rVV10 states of a free atom in the DFT code (1 atoms): 117 s on 8 vCPUs (AMD EPYC).", "r²SCAN+rVV10 single points for the adatom's vibrations in the DFT code, 2 runs (73 atoms): 32 to 35 s each on one H100.", "rev-vdW-DF2 relaxation of a clean slab, 2 runs (72 atoms): 14 to 147 s each on 16 vCPUs (AMD EPYC).", "rev-vdW-DF2 single point of a clean slab, with the search for lower states, in the DFT code (72 atoms): 226 s on 16 vCPUs (Intel Xeon).", "rev-vdW-DF2 states of a free atom in the DFT code (1 atoms): 83 s on 8 vCPUs (AMD EPYC).", "rev-vdW-DF2 points that settle a minimum, and its search for lower states, in the DFT code (73 atoms): 34 s on one H100.", "rev-vdW-DF2 points that settle a saddle, and its search for lower states, in the DFT code (73 atoms): 40 s on one H100.", "RPBE relaxation of a clean slab, 2 runs (72 atoms): 15 to 129 s each on 16 vCPUs (AMD EPYC).", "RPBE single point of a clean slab, with the search for lower states, in the DFT code (72 atoms): 181 s on 16 vCPUs (Intel Xeon).", "RPBE states of a free atom in the DFT code (1 atoms): 189 s on 8 vCPUs (Intel Xeon).", "RPBE points that settle a minimum, and its search for lower states, in the DFT code (73 atoms): 30 s on one H100.", "RPBE points that settle a saddle, and its search for lower states, in the DFT code (73 atoms): 32 s on one H100."]}